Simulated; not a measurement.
{"formula": "C4H4BrN2NaO3", "space_group": "C2/c", "property": "point defect", "of": {"defect": "Cl on O's site", "site": ["O", "8f", 0.1535, 0.3596, 0.8571]}, "method": {"name": "HSE06 supercell at one k-point, with the atoms held where r²SCAN+rVV10 left them after a search in PBEsol, and corrected for its size", "program": "VASP 6.6.1, with our DFT code for the band gap and the permittivities, and pydefect 0.10.1 for the correction"}, "notes": ["Charges from +3 to −1 were calculated, in a supercell of 180 atoms whose images lie 12.8 Å apart. There, at one mean-value k-point, away from Γ, VASP relaxed 17 defect structures with PBEsol, and then, with r²SCAN+rVV10, the best at each charge that the defect held. A relaxation stops, often at its first step in the second functional, once it is predicted to gain under 4 meV more in the first or 8 meV in the second, and that gain is counted. One that runs out of steps may have up to 50 meV left. The size correction (after Kumagai and Oba) uses a static permittivity of 3.8 to 5.0 by axis. Of three sites it is on the one that is lowest at a charge of +1, by 0.18 and 0.21 eV in PBEsol. Its other charges were started only there, and on another site its levels may differ.", "Only the nearest neighbours are listed, so longer bonds may be left out.", "The remaining notes are on the crystal's structure and ground state.", "The gap in r²SCAN+rVV10 is typically 20 to 30% too narrow, by our tests."], "caution": "Some of these results are doubtful; see the notes after them.", "values": {"host_band_gap_eV": 4.47, "stable_charges": [1, 0, -1], "transition_levels": [{"charges": "+1/0", "above_valence_band_eV": 1.87, "below_conduction_band_eV": 2.6}, {"charges": "0/-1", "above_valence_band_eV": 4.05, "below_conduction_band_eV": 0.42}]}, "structure": {"cell": {"a": 14.031, "b": 7.128, "c": 13.854, "beta": 103.03}, "sites": [["Na", "4e", 0, 0.1212, 0.25], ["Na", "4e", 0, 0.6339, 0.25], ["C", "8f", 0.1132, 0.1022, 0.6157], ["C", "8f", 0.1657, 0.083, 0.4599], ["C", "8f", 0.2135, 0.0473, 0.6699], ["C", "8f", 0.2246, 0.4556, 0.8915], ["O", "8f", 0.0454, 0.1258, 0.6565], ["O", "8f", 0.1535, 0.3596, 0.8571], ["O", "8f", 0.1489, 0.1151, 0.3709], ["N", "8f", 0.101, 0.1347, 0.5164], ["N", "8f", 0.2505, 0.493, 0.9917], ["H", "8f", 0.0377, 0.2005, 0.4791], ["H", "8f", 0.2044, 0.4464, 0.0349], ["H", "8f", 0.2107, 0.0359, 0.2349], ["H", "8f", 0.2483, 0.3221, 0.3021], ["Br", "8f", 0.0847, 0.3701, 0.125]], "relaxed_in": "r²SCAN+rVV10", "starting_structure": "a measured one from the Crystallography Open Database"}, "ground_state": {"method": "r²SCAN+rVV10", "program": "our DFT code", "energy_above_hull_meV_per_atom": 88, "magnetic_order": "none"}, "notes_on_the_results": {"notes": ["VASP then ran HSE06 on three of the defect's structures and on the perfect cell, with the atoms held. Those are the states that were stable in r²SCAN or might become so, and the hybrid hasn't tested any other charge. The valence-band top is the perfect cell's highest level, moved by r²SCAN's step from its k-point to the true top, and the gap of 4.5 eV is HSE06's by our DFT code.", "As the Fermi level rises through the gap, the defect's charge goes from +1 to 0, then −1. (+1/0) lies 1.87 eV above the valence-band top and 2.60 eV below the conduction-band bottom. (0/−1) lies 4.05 eV above the valence-band top and 0.42 eV below the conduction-band bottom.", "Counting from the valence-band top, the study from r²SCAN+rVV10's energies, in the same gap, has (+1/0) at 1.77 eV; (0/−1) at 3.93 eV.", "At a charge of +1, it has 1 C at 1.66 Å, where O had 1 C at 1.21 Å, and lies 0.4 Å off the site. At a charge of 0, with one unpaired electron and 64% of the atoms' spin on one C, it has 1 C at 1.69 Å, where O had 1 C at 1.21 Å, and lies 0.4 Å off the site. At a charge of −1, it has 1 C at 1.93 Å, where O had 1 C at 1.21 Å, and lies 0.6 Å off the site, and 2 H atoms have moved 0.9 Å off their sites.", "In the study in r²SCAN, the last electron at a charge of −1 is bound hardly more deeply, if at all, than one that traps itself in the perfect crystal, which gains 0.58 eV with its self-interaction avoided. So it may belong or pass to the host, and that charge may not be stable. HSE06 often makes so wide a gap too narrow, by a few tenths of an eV or, in the widest, by over 2 eV, so levels may lie further from one edge or both than is given, and one just inside the true gap may be missed.", "The remaining notes are on the crystal's structure and ground state.", "Its volume ends 5% smaller than in the measured structure from which it began."], "on_the_method": {"known_error": "Twenty donors' levels were 0.13 eV from measured ones on average, but the eight deeper than 0.1 eV were 0.3 off and the worst 1.2."}}, "run_times": {"this_property": ["Our DFT code, r²SCAN single point, 2 runs (60 atoms): 8 s (16 k-points) and 14 s (72 k-points) on 16 vCPUs (AMD EPYC).", "Our DFT code, r²SCAN single point with band energies, 3 runs (60 atoms): from 11 s (16 k-points, bands at 6 k-points) to 41 s (36 k-points, bands at 4 k-points) on 16 vCPUs, summing to 77 s.", "Our DFT code, HSE06 single point (60 atoms, 15 k-points): 2.3 min on 32 vCPUs (Intel Xeon).", "Our DFT code, r²SCAN DFPT Γ-point phonons, permittivity and Born charges with their ground state (60 atoms, 16 k-points, further k-points of its own for the field's response): 2.5 min on 16 vCPUs (AMD EPYC).", "pydefect, finite-size charge corrections, 18 runs: 2 to 5 s each on 4 vCPUs, summing to 53 s.", "Its runs, timed or not, include those on the perfect crystal, and the semilocal search for the defect's structures."]}}